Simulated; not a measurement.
{"step": "AlH2F* → AlH2* + F*", "face": "Mo(110)", "about": "Part of a network of reactions for the thermal atomic layer deposition of Mo on itself. The slab was cut from the crystal at rev-vdW-DF2's lattice (a = 3.149 Å), and is 6.7 Å thick, with its lowest 50% of atoms held. In rev-vdW-DF2's tests of this slab with Cl, CO and an adatom, a finer k-mesh than the energies' moved an energy of adsorption by up to 0.03 eV (1.5%), a wider cell (where the site was the same) by 0.02 eV (0.8%), and more held layers by 0.02 eV (0.9%), where the percentages are of those energies' mean size. ", "method": "Plane-wave PAW DFT in our DFT code. rev-vdW-DF2 made the structures and vibrations, from starts that learned potentials proposed, and r²SCAN+rVV10, optB88-vdW and RPBE are single points on those structures. optB88-vdW is close kin to rev-vdW-DF2, so their agreement shows little, and RPBE has no dispersion, so it binds large fragments too weakly. A star marks what is adsorbed. Each fragment is alone in its cell on a clean face, where a film that grows is crowded and rough. Energies are electronic, with no zero-point energy unless they say so. The slab is Mo64, with its lowest 32 atoms held, in a cell of 1.12 nm² by 22.5 Å, with a dipole correction. Its k-mesh is 2×2 shifted for structures and 3×3 for energies, which are extrapolated from a Gaussian smearing of 0.2 eV. Each energy had a search for lower electronic states. rev-vdW-DF2's also tested for a magnet, and the other methods have spin only where it found one. Wavenumbers are with the slab held still, so by the reduced mass the stretch of a bond to one of its atoms is too low, by up to about half where that atom is much the lighter. Reactants and products are each at their lowest found, and apart, from runs that aren't among those timed here. Free molecules and solids were relaxed in rev-vdW-DF2 too, in cells and meshes of their own, and each method has one cutoff for them and the slab. Atoms count as bonded within 1.22 times the sum of their covalent radii plus 0.1 Å, and hollows of different stacking aren't told apart.", "search": "The learned potential PET-MAD began 18 scans and 40 guesses with the bonds half made, and refined the lowest, which it also tried at 24 other places. Another learned potential climbed from 32 copies of the lowest tops. DFT tried 3 of the lowest paths, and a lower one may exist. Moves between sites and conformers are taken to be faster than the step. One calculator jumped between all these structures, which is the likely cause of any warning on its trajectory's energy.", "known_errors": ["Against 15 barriers of small molecules on Ru, Rh, Ir and NiAl, derived from measurements (three are those of functionals that match molecular beams, one of them RPBE), the mean absolute error was 0.41 eV (46% of the mean size) in rev-vdW-DF2, 0.50 (55%) in r²SCAN+rVV10, 0.35 (39%) in optB88-vdW and 0.16 (18%) in RPBE. On average rev-vdW-DF2 put the 7 from the gas 0.56 eV (77%) too low, the 5 splittings on the surface 0.29 eV (31%) too low and the 3 recombinations 0.28 eV (22%) too high. In rev-vdW-DF2, 29 differences between them of over 0.2 eV (0.87 on average) were 58% off, and 86% had the right sign. So rev-vdW-DF2 missed our pass mark (0.2 eV and 25%, with differences under 50% off and 85% right in sign). RPBE met it. Trends between faces are barely tested. No measured case had a halogen, a precursor or a large ligand, or was on Mo or a silicide.", "In all 26 whole reactions that were checked against tabulated enthalpies (of metal halides, carbonyls and RuO₄), all four methods put the way from the gaseous precursor to the film too far uphill, by a mean 1.6 to 1.9 eV a molecule (47% to 57% of the mean size). Their spread doesn't show this error, and how it's shared among the steps is unknown.", "A random 162 steps were searched again on PET-MAD alone, about three times as hard and from another seed. In rev-vdW-DF2 its top was over 0.1 eV lower (about 14% of a typical barrier) in 24, and that much higher in 11. Only 10 of the lower ones were converged saddles that lead to the products, and those were at most 0.5 eV lower.", "As a test of the program alone, VASP made r²SCAN+rVV10 single points on the same structures for 1099 steps of smaller fragments without spin. Its barriers differed from our DFT code's by a mean 0.004 eV (0.6% of their mean size), and by at most 0.03."], "outcome": "The top is a saddle that was converged on DFT's forces, with a negative curvature along its mode. DFT relaxations from its two sides gave the structures before and after it. Those could stop at 0.05 eV/Å, so either may be a shelf and no true minimum.", "top_above_the_reactants_eV": {"rev-vdW-DF2": 1.03, "r²SCAN+rVV10": 1.07, "optB88-vdW": 0.99, "RPBE": 1.19, "range": "0.20 eV, 19% of their mean size (0.08 eV without RPBE)"}, "top_above_the_free_molecule_eV": {"rev-vdW-DF2": -1.97, "r²SCAN+rVV10": -2.31, "optB88-vdW": -1.92, "RPBE": -1.36, "range": "0.95 eV, 50% of their mean size (0.39 eV without RPBE)", "signs": "agree"}, "reaction_energy_eV": {"rev-vdW-DF2": 0.81, "r²SCAN+rVV10": 0.78, "optB88-vdW": 0.78, "RPBE": 0.97, "range": "0.19 eV, 23% of their mean size (0.03 eV without RPBE)", "signs": "agree"}, "rates": {"about": "By transition-state theory, at kT/h over the highest in free energy of the top and the two sides, with no tunnelling, diffusion or count of equivalent paths. Where two fragments meet, a constant is per site, and is to be multiplied by both coverages. The adsorbate's atoms vibrate harmonically on a rigid slab, with imaginary modes and those under 50 cm⁻¹ raised to that, which understates the entropy of what is loosely bound.", "°C": [200, 300, 400], "forward": {"rev-vdW-DF2_zero_point_change_to_the_top_eV": -0.03, "rev-vdW-DF2_prefactor_over_the_top_at_300_°C_per_s": "2.6e+12", "log10_rate_constant_per_s": {"rev-vdW-DF2": [1.7, 3.6, 5.0], "r²SCAN+rVV10": [1.3, 3.3, 4.7], "optB88-vdW": [2.2, 4.0, 5.3], "RPBE": [0.0, 2.2, 3.8], "range": [2.2, 1.8, 1.5], "range_without_RPBE": [0.9, 0.7, 0.6]}}, "backward": {"rev-vdW-DF2_zero_point_change_to_the_top_eV": 0.0, "rev-vdW-DF2_prefactor_over_the_top_at_300_°C_per_s": "1.6e+12", "log10_rate_constant_per_s": {"rev-vdW-DF2": [9.8, 10.2, 10.5], "r²SCAN+rVV10": [9.2, 9.7, 10.1], "optB88-vdW": [9.9, 10.3, 10.6], "RPBE": [9.8, 10.2, 10.5], "range": [0.7, 0.6, 0.5], "range_without_RPBE": [0.7, 0.6, 0.5]}}, "from_the_gas": {"about": "Of an ideal gas that is trapped at every collision, and then either leaves or takes this step, on 15 sites a nm².", "collisions_per_site_and_s_at_10_Pa": [12000.0, 11000.0, 9800.0], "log10_chance_per_collision": {"rev-vdW-DF2": [0.0, 0.0, 0.0], "r²SCAN+rVV10": [0.0, 0.0, 0.0], "optB88-vdW": [0.0, 0.0, 0.0], "RPBE": [0.0, 0.0, 0.0], "range": [0.0, 0.0, 0.0], "range_without_RPBE": [0.0, 0.0, 0.0]}}}, "in_rev-vdW-DF2": {"apart": {"AlH2F*": "Al to 3 Mo; H to 1 Mo (×2)", "AlH2*": "Al to 4 Mo; H to 1 Mo", "F*": "F to 3 Mo"}, "along_the_path": {"before": {"eV_against_the_top_on_the_structures_mesh": -0.46, "parting_Al1–F2_Å": 1.78, "bonded": "Al to 3 Mo; F to 1 Mo; H to 2 Mo"}, "top": {"eV_against_the_top_on_the_structures_mesh": 0.0, "parting_Al1–F2_Å": 2.92, "bonded": "Al to 3 Mo; F to 2 Mo; H to 1 Mo"}, "after": {"eV_against_the_top_on_the_structures_mesh": -0.12, "parting_Al1–F2_Å": 4.34, "bonded": "Al to 3 Mo; F to 3 Mo; H to 1 Mo"}}, "at_the_top": {"bonds_to_the_slab_Å": {"Al1–Mo(s)": [2.6, 2.65, 3.28], "F2–Mo(s)": [2.13, 2.2], "H4–Mo(s)": [1.83]}, "own_bonds_Å": {"Al1–H3": 1.59, "Al1–H4": 1.83}, "bader_charge_e": -0.57, "bader_charges_e": {"Al1": 1.44, "F2": -0.73, "H3": -0.69, "H4": -0.59}, "work_function_eV": {"clean": 4.84, "with_it": 4.96}, "d_band_centre_of_the_bonded_atoms_when_clean_eV": -0.21, "largest_move_of_a_slab_atom_Å": 0.13, "wavenumbers_cm-1": "70i 93 140 199 294 364 401 431 454 915 1481 1879", "structure_Å": "Al1 0.00 0.00 2.21; F2 -0.79 2.76 1.71; H3 0.09 0.01 3.79; H4 -1.76 0.17 1.77; Mo(s) -1.37 -0.12 0.00; Mo(s) 1.47 -0.04 0.00; Mo(s) 0.57 2.45 0.09; Mo(s) -2.24 2.59 0.07"}}, "notes": ["No barrier was sought between the gas and its adsorbed state."], "run_times": ["a search for a fragment's poses with the learned potential PET-MAD (68 atoms): 162 s on 16 vCPUs (AMD EPYC).", "a search for a step's saddles with the learned potential PET-MAD (68 atoms): 1,049 s on 16 vCPUs (AMD EPYC).", "rev-vdW-DF2 search for a saddle and its ends in our DFT code, with the learned potential PET-MAD choosing the steps, 2 runs (68 atoms): 413 to 801 s each on 16 vCPUs (AMD EPYC).", "rev-vdW-DF2 relaxation of a slab in our DFT code (64 atoms): 29 s on 16 vCPUs (AMD EPYC).", "rev-vdW-DF2 single point on a slab in our DFT code, with a search for lower electronic states, 3 runs (64 to 68 atoms): 19 to 242 s each on 16 vCPUs (AMD EPYC).", "r²SCAN+rVV10 single point on a slab in our DFT code, with a search for lower electronic states, 2 runs (64 to 68 atoms): 123 to 198 s each on 16 vCPUs (AMD EPYC, Intel Xeon).", "optB88-vdW single point on a slab in our DFT code, with a search for lower electronic states, 2 runs (64 to 68 atoms): 37 to 66 s each on 16 vCPUs (AMD EPYC).", "RPBE single point on a slab in our DFT code, with a search for lower electronic states, 2 runs (64 to 68 atoms): 32 to 149 s each on 16 vCPUs (AMD EPYC, Intel Xeon).", "searches for saddles and their ends with a learned potential, and not DFT (68 atoms): 14 s on one shared H100.", "rev-vdW-DF2 force constants of an adsorbate by finite differences in our DFT code (68 atoms): 280 s on 16 vCPUs (AMD EPYC)."]}